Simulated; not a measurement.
{"formula": "BaSr2TiO5", "space_group": "Immm", "property": "spin–orbit splittings at the band edges", "method": {"name": "r²SCAN with spin–orbit coupling", "program": "dft", "known_error": "In our tests on 11 semiconductors with no atom heavier than tellurium, r²SCAN's split-off energies were typically 5% under the measured ones (in Carrier and Wei, arXiv:cond-mat/0403409), while its gaps are usually too narrow, and its spin splittings have had only one test against measurement (Sakano et al., arXiv:1205.3005)."}, "notes": ["The bands, and so the gap, were made self-consistent with spin–orbit coupling, with no atom moved.", "The crystal has an inversion, which with time reversal keeps every level twofold, so no band's spins are split.", "The remaining notes are on the crystal's structure and ground state.", "In a wide-gap oxide of Ti, V, Nb, Ta, Mo or W, the gap in r²SCAN is typically 0 to 15% below the measured edge of absorption, by our tests."], "structure": {"cell": {"a": 3.878, "b": 5.987, "c": 11.74}, "sites": [["Ba", "2a", 0, 0, 0], ["Sr", "4j", 0.5, 0, 0.2863], ["Ti", "2c", 0.5, 0.5, 0], ["O", "2d", 0.5, 0, 0.5], ["O", "8l", 0, 0.2309, 0.376]], "relaxed_in": "r²SCAN", "starting_structure": "a calculated one from the Alexandria database"}, "values": {"r²SCAN_gap_without_the_coupling_eV": 3.18, "r²SCAN_gap_with_the_coupling_eV": 3.18, "valence_top_at": "Γ", "conduction_bottom_at": "Γ", "valence_spin_splitting_meV": 0, "valence_spin_splitting_coefficient_α_eV_Å": 0, "conduction_spin_splitting_meV": 0, "conduction_spin_splitting_coefficient_α_eV_Å": 0}, "ground_state": {"method": "r²SCAN", "program": "dft", "energy_above_hull_meV_per_atom": 29, "magnetic_order": "none"}, "notes_on_the_results": {"notes": ["Without the coupling, the conduction edge at Γ has three levels within 212 meV. With it, the second pair of levels there lies 121 meV higher than the first, and the third 215 meV higher. The closest fit to one threefold level has a split-off energy of 33 meV. That doesn't count as a value, since unrelated levels can fit so small an energy by chance.", "Without the coupling, the valence edge isn't a threefold level that lies clear of the other bands, so it gets no split-off energy."]}, "run_times": {"this_property": ["r²SCAN+SOC single point with band energies (9 atoms, 64 k-points, with a search for the band edges over many further k-points): 9 s on 16 vCPUs (AMD EPYC)."]}}